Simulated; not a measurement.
{"formula": "MgAgZn2", "space_group": "P4mm", "property": "orbital make-up of the electronic states", "method": {"name": "r²SCAN, with Löwdin's projections of the states", "program": "our DFT code", "known_error": "In our tests on 61 crystals, our DFT code and VASP agreed within 0.05 eV on a centre and 1 point on a share nine times in ten, but another choice of orbitals often changes a share by 10 to 60% of itself, and typically moves a centre by 0.1 eV, or by 0.3 for an early metal's d and 0.7 for a metal's p."}, "notes": ["Our DFT code projects the states on free atoms' orbitals, made orthogonal by Löwdin's method, and our own script averages over energy, so counts and shares are approximate.", "A shell's centre is the mean energy of the middle 80% of its filled states, over all its element's atoms, and its marks are the means around their 10% and 90% points. Its count includes its share of the bonds, so a formally empty shell has one too.", "In our tests against measurement (in arXiv:1505.05245 and arXiv:2007.11150), r²SCAN put the d states of Zn and Cd 1.6 to 3.2 eV too high.", "Energies are from the Fermi level, and states are counted down to −12 eV, or −17 for Zn 3d. A shell may have gaps between its marks, so its centre is a mean and needn't be a level. Weight in a distant band can pull a mark far out, and the centre too.", "Densities of states are of both spins, and are converged to about 5%, except beside narrow peaks and in dips. Those at the Fermi level are averaged over about 0.1 eV, so beside a steep edge they take in its tail."], "caution": "Some of these results are doubtful; see the notes after them.", "values": {"filled_shells": {"Ag 4d": {"electrons_per_atom": 9.9, "centre_eV": -5.63, "lower_mark_eV": -6.6, "upper_mark_eV": -4.8}, "Zn 3d": {"electrons_per_atom": 10.0, "centre_eV": -7.98, "lower_mark_eV": -8.5, "upper_mark_eV": -7.5}}, "states_at_the_fermi_level_per_eV_per_atom": 0.22, "mean_states_per_eV_per_atom_in_ranges_from_the_fermi_level": {"−1.5 to 0 eV": 0.24, "−0.3 to 0 eV": 0.21, "0 to 0.3 eV": 0.23, "0 to 1.5 eV": 0.27}, "shares_at_the_fermi_level_percent": {"Ag 4d": 3, "Zn 3d": 1, "the rest": 96}, "states_at_the_fermi_level_per_eV_per_atom_of_its_element": {"Ag 4d": 0.023, "Zn 3d": 0.004}}, "structure": {"cell": {"a": 3.157, "c": 6.486}, "sites": [["Mg", "1a", 0, 0, 0], ["Ag", "1b", 0.5, 0.5, 0.2737], ["Zn", "1a", 0, 0, 0.5152], ["Zn", "1b", 0.5, 0.5, 0.7297]], "relaxed_in": "r²SCAN", "starting_structure": "a calculated one from the Alexandria database"}, "ground_state": {"method": "r²SCAN", "program": "our DFT code", "energy_above_hull_meV_per_atom": 71, "magnetic_order": "none"}, "notes_on_the_results": {"notes": ["Within 1.5 eV of the Fermi level the density of states, per eV and atom and averaged over about 0.1 eV, is highest (0.37) at +1.30 eV. Within 1.5 eV of the Fermi level it is lowest (0.20) at −0.10 eV.", "The rest of the states lies in shells that aren't named, such as most elements' outer s, or in no orbital, as between the atoms. At the Fermi level it is so large that the named shells are a poor description. Most metals' empty p shells aren't projected on, so their neighbours' counts and shares take in part of that weight.", "The remaining notes are on the crystal's structure and ground state.", "The crystal's relaxation began in space group Pmm2 with 4 atoms in the primitive cell, and ended within 0.03 Å of the higher symmetry of space group P4mm.", "Another structure of this formula, one from OQMD in space group Pmmn, lies 30 meV per atom below the crystal."]}, "run_times": {"this_property": ["Our DFT code, r²SCAN single point with density of states (4 atoms, 726 k-points, 4,410-point k-mesh for the density of states): 74 s on 4 vCPUs (Intel Xeon)."]}}